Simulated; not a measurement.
{"material": "amorphous SiO₂/largely crystalline HfO₂ with an oxide layer of Th, at 10.9×10¹⁴ cations/cm²", "family": "thinner and thicker dipole layers between amorphous silica and largely crystalline hafnia", "design": {"dopant": "Th", "codopant": null, "share": 50, "cations": 12}, "added_cations_1e14_per_cm2": {"Th": 10.88}, "method": "Learned potentials made this structure. NEP89 quenched the two films, and PET-MAD relaxed them, and then, with every mass set to 25 u, melted the middle of the stack at 5000 K, held it at 3200 K for 4.5 ps, cooled it to 1400 K in 9 ps and then to 100 K, and relaxed it. r²SCAN at 500 eV (PAW, Γ point, dipole correction) then relaxed it for up to 12 steps, towards 0.12 eV/Å. Atoms tagged 0 stayed where the potentials put them, and those tagged 2 moved as one body. The undoped stacks' and crystalline oxides' values were calculated beforehand in the DFT code, with the same PAW files. A threshold shift is the vacuum step of a blank, which is the same stack with a layer of HfO₂, less this stack's. The blank's layer has as many cations as this one. What HSE06 adds to the blank is taken from a blank with eight. No cell was tested for whether bonds still join the silica to the hafnia.", "check_against_measurements": "At this dose the method failed its check. With La, Al and Y, mean shifts from the blank were 0.37 V off, where predicting no shift gives 0.29, though the three came out in the measured order. From the stack with no layer, which wasn't the check's zero, they were 0.20 V off. The measured values were interpolated or scaled from other doses, and the other elements and quantities are unchecked at this one. No measured shift was compared for Th.", "limits": "There is no silicon channel, gate metal or fixed charge, and the layer was put at the interface by hand. The potentials have no explicit long-range electrostatics. PET-MAD's energies favour large dipoles more than r²SCAN's do, so it probably exaggerates differences between layers. The slab's free faces can set its gap. The melt's height is fixed by an assumed volume for each oxide, which the added thickness mostly repeats.", "note": "This is one small glass. Its step scatters from glass to glass by 0.6 to 1.2 V, depending on the layer, so only the mean of many is a prediction. A state's shares are as the DFT code divides it among the atoms, and another division would give other shares.", "zero_of_the_shifts": "The blank only adds HfO₂ to HfO₂, which should shift nothing, yet its vacuum step lies 0.41 ± 0.05 V from that of the stack with no layer, for an unknown cause. So the zero of these shifts is unsure by about that much, and those from the blank were mostly more negative than the measured ones.", "threshold_shift_of_all_cells_V": {"mean": -0.515, "standard_error": 0.069, "cells": 127, "mean_from_the_stack_with_no_layer": -0.105}, "r2SCAN": {"vacuum_step_hafnia_less_silica_eV": -1.893, "slab_gap_eV": 3.994, "highest_filled_state_shares": {"Si": 0.01, "O": 0.92, "Hf": 0.0, "Th": 0.07}, "lowest_empty_state_shares": {"Si": 0.0, "O": 0.47, "Hf": 0.38, "Th": 0.15}, "threshold_shift_V": -0.69, "largest_force_left_eV_per_angstrom": 0.255, "dopants": {"Th": {"effective_coordination_number": 5.52, "oxygen_bond_angstrom": 2.325, "share_of_its_oxygens_on_Si": 0.48, "share_of_its_oxygens_on_Hf": 0.44}}, "Si_O_Si_bridges": 36, "oxygens_on_one_Si": 24, "O_O_bonds": 0}, "structure_from_the_learned_potentials": {"cell_angstrom": [10.5, 10.5, 31.0], "elements": "Si O O O O O Si O O O O O Si Si O Si O O O Si O O O Si O Si Si Si O O Si Si O Si Si Si O O O Si Si O Si O O Si O O O O O Si O Si O O O O Si O Si O Si O O O O O O O O O O O O O O O Hf Hf O O O O O Hf Hf Hf Hf O O O O O O O Hf O Hf Hf O Hf O Hf Hf O O O O O Hf O O O O O O Hf O O O Hf O O Hf Hf O Hf O O Hf O Hf Hf O Hf O O O O O O Hf Hf O O O Th Th O Th O O Th O Th O O O O O Th O Th O Th O O O O Th Th Th O Th O O O O O", "tags": "110111110011111110000100100001110110001000001000001010101010001011100111111222121221212111212211212222212221112112122112121111122212212211122211111111111111111111111111111111111111", "positions_angstrom": [[2.583, 9.42, 11.53], [3.489, 0.682, 14.898], [5.498, 1.942, 7.717], [1.621, 9.308, 14.697], [6.402, 4.715, 16.347], [5.672, 7.805, 11.669], [2.137, 6.312, 9.326], [9.411, 6.331, 12.467], [8.62, 5.064, 6.617], [3.021, 6.167, 7.923], [0.14, 4.489, 14.217], [6.644, 5.276, 11.835], [5.333, 9.059, 10.676], [5.704, 4.143, 15.009], [2.058, 6.126, 15.392], [3.172, 9.598, 14.494], [6.17, 8.485, 9.343], [2.45, 4.68, 5.714], [6.457, 4.384, 7.946], [3.416, 8.642, 6.178], [3.221, 0.674, 7.357], [8.226, 5.945, 9.161], [1.993, 8.897, 6.974], [6.089, 3.212, 6.894], [7.148, 0.017, 20.673], [8.752, 9.887, 7.239], [2.376, 6.126, 6.408], [6.188, 8.374, 7.729], [5.011, 3.895, 5.891], [4.089, 1.769, 9.882], [8.829, 0.278, 16.07], [0.639, 1.228, 11.448], [9.232, 0.253, 5.939], [7.126, 3.794, 12.236], [4.695, 1.444, 14.103], [0.744, 7.982, 7.5], [3.233, 3.182, 7.709], [9.786, 8.64, 7.411], [1.071, 7.552, 9.029], [7.53, 5.58, 7.733], [8.826, 3.444, 6.518], [0.48, 1.343, 7.557], [0.002, 1.269, 5.997], [3.533, 9.895, 5.147], [1.204, 5.076, 9.796], [3.462, 3.5, 6.11], [7.404, 2.807, 6.047], [4.726, 8.61, 7.111], [8.807, 0.345, 8.558], [3.287, 2.171, 5.203], [6.906, 3.741, 13.903], [3.953, 1.818, 8.258], [1.854, 0.274, 11.012], [2.821, 0.724, 5.75], [3.198, 6.607, 10.483], [9.991, 2.781, 5.59], [10.085, 0.425, 12.355], [9.069, 2.975, 8.06], [1.714, 4.778, 14.543], [6.768, 6.92, 7.311], [9.789, 1.638, 8.617], [0.836, 6.633, 6.57], [4.611, 2.554, 11.234], [7.237, 9.408, 7.065], [4.145, 1.892, 12.645], [10.336, 1.835, 10.116], [1.19, 2.55, 12.147], [3.229, 7.18, 5.497], [1.272, 0.677, 5.236], [7.066, 7.11, 14.565], [4.708, 5.163, 14.309], [3.756, 9.224, 10.394], [1.118, 2.966, 18.113], [9.499, 7.414, 19.897], [8.75, 1.883, 22.111], [9.874, 5.37, 25.803], [1.817, 5.376, 25.843], [7.385, 3.628, 24.035], [2.411, 0.045, 21.32], [0.669, 0.12, 25.423], [4.234, 8.662, 15.282], [9.912, 3.62, 23.846], [1.818, 8.869, 25.843], [8.404, 8.93, 12.086], [4.619, 5.382, 25.784], [9.663, 2.976, 17.781], [3.25, 8.875, 24.308], [9.238, 0.028, 21.501], [5.576, 5.104, 18.421], [8.124, 2.432, 19.002], [4.62, 1.881, 25.786], [7.526, 5.293, 19.032], [9.911, 7.122, 23.847], [4.66, 7.127, 23.826], [9.112, 1.867, 16.237], [5.62, 4.14, 20.325], [8.502, 5.378, 24.331], [5.524, 6.656, 20.051], [8.502, 1.878, 24.33], [0.67, 7.122, 25.425], [7.387, 7.13, 24.035], [5.91, 0.13, 25.418], [4.619, 8.879, 25.782], [10.062, 6.9, 21.783], [0.671, 3.621, 25.425], [2.131, 0.122, 24.025], [4.659, 3.625, 23.83], [8.668, 3.418, 12.081], [0.612, 9.75, 21.429], [1.107, 5.939, 21.115], [5.912, 3.629, 25.418], [6.065, 0.619, 13.986], [2.05, 0.009, 19.304], [7.059, 5.38, 25.847], [9.348, 10.312, 19.53], [2.134, 3.625, 24.028], [9.874, 8.878, 25.802], [3.741, 9.42, 18.66], [5.806, 8.611, 21.777], [1.821, 1.871, 25.842], [9.93, 4.388, 19.494], [5.912, 7.129, 25.415], [3.708, 5.402, 22.153], [2.387, 8.62, 17.405], [4.255, 7.268, 21.504], [9.241, 6.072, 18.269], [2.708, 3.419, 20.372], [3.251, 1.874, 24.311], [7.062, 1.881, 25.853], [7.383, 0.131, 24.036], [4.247, 3.497, 21.624], [7.059, 8.881, 25.848], [3.25, 5.377, 24.31], [5.536, 0.207, 21.913], [2.131, 7.125, 24.023], [8.501, 8.88, 24.329], [8.675, 8.684, 22.129], [5.19, 3.073, 18.036], [3.303, 1.652, 22.216], [4.658, 0.128, 23.829], [9.879, 1.872, 25.799], [9.91, 0.118, 23.843], [2.754, 6.664, 17.107], [1.497, 4.717, 19.544], [0.893, 6.414, 18.185], [2.33, 3.546, 15.373], [3.216, 7.942, 19.906], [4.229, 6.0, 12.284], [0.37, 9.079, 18.568], [1.452, 8.345, 11.921], [6.314, 1.052, 18.544], [4.397, 0.185, 20.292], [8.664, 5.537, 22.079], [8.679, 5.543, 14.706], [9.342, 4.673, 16.829], [0.312, 4.471, 11.699], [10.038, 9.991, 16.803], [8.032, 7.55, 17.642], [8.692, 10.222, 14.551], [5.966, 2.169, 21.795], [5.796, 9.174, 18.497], [7.83, 7.083, 11.011], [3.285, 9.026, 22.238], [7.821, 3.652, 20.962], [4.95, 2.681, 15.205], [3.176, 2.549, 17.114], [7.371, 10.498, 16.803], [4.269, 0.615, 17.568], [6.295, 2.591, 11.478], [2.177, 5.127, 13.004], [6.301, 8.301, 16.12], [7.186, 8.167, 20.029], [7.735, 0.521, 12.483], [3.519, 9.534, 12.887], [10.351, 8.63, 13.552], [6.126, 10.367, 11.119], [9.812, 7.257, 15.201], [3.18, 4.949, 18.191], [4.822, 6.789, 17.332], [4.183, 4.077, 11.196]]}, "structure_after_r2SCAN": {"cell_angstrom": [10.5, 10.5, 31.0], "elements": "Si O O O O O Si O O O O O Si Si O Si O O O Si O O O Si O Si Si Si O O Si Si O Si Si Si O O O Si Si O Si O O Si O O O O O Si O Si O O O O Si O Si O Si O O O O O O O O O O O O O O O Hf Hf O O O O O Hf Hf Hf Hf O O O O O O O Hf O Hf Hf O Hf O Hf Hf O O O O O Hf O O O O O O Hf O O O Hf O O Hf Hf O Hf O O Hf O Hf Hf O Hf O O O O O O Hf Hf O O O Th Th O Th O O Th O Th O O O O O Th O Th O Th O O O O Th Th Th O Th O O O O O", "tags": "110111110011111110000100100001110110001000001000001010101010001011100111111222121221212111212211212222212221112112122112121111122212212211122211111111111111111111111111111111111111", "positions_angstrom": [[2.498, 9.344, 11.381], [3.5, 0.534, 14.833], [5.498, 1.942, 7.717], [1.498, 9.384, 14.571], [5.93, 4.675, 16.451], [5.531, 7.762, 11.642], [2.092, 6.274, 9.291], [9.381, 6.203, 12.374], [8.62, 5.064, 6.617], [3.021, 6.167, 7.923], [-0.026, 4.126, 14.035], [6.475, 5.197, 11.805], [5.236, 9.009, 10.633], [5.449, 4.103, 15.012], [1.723, 5.714, 15.333], [3.07, 9.504, 14.333], [6.145, 8.456, 9.34], [2.45, 4.68, 5.714], [6.457, 4.384, 7.946], [3.416, 8.642, 6.178], [3.221, 0.674, 7.357], [8.231, 5.917, 9.162], [1.993, 8.897, 6.974], [6.089, 3.212, 6.894], [6.538, -0.523, 20.597], [8.752, 9.887, 7.239], [2.376, 6.126, 6.408], [6.188, 8.374, 7.729], [5.011, 3.895, 5.891], [4.018, 1.712, 9.869], [8.299, -0.234, 15.916], [0.615, 1.162, 11.416], [9.232, 0.253, 5.939], [6.949, 3.738, 12.263], [4.622, 1.406, 14.021], [0.744, 7.982, 7.5], [3.233, 3.182, 7.709], [9.786, 8.64, 7.411], [1.052, 7.534, 9.022], [7.53, 5.58, 7.733], [8.826, 3.444, 6.518], [0.48, 1.343, 7.557], [0.002, 1.269, 5.997], [3.533, 9.895, 5.147], [1.175, 5.011, 9.695], [3.462, 3.5, 6.11], [7.404, 2.807, 6.047], [4.726, 8.61, 7.111], [8.807, 0.345, 8.558], [3.287, 2.171, 5.203], [6.695, 3.764, 13.935], [3.953, 1.818, 8.258], [1.744, 0.176, 10.84], [2.821, 0.724, 5.75], [3.127, 6.592, 10.459], [9.991, 2.781, 5.59], [10.062, 0.372, 12.326], [9.069, 2.975, 8.06], [1.54, 4.42, 14.373], [6.768, 6.92, 7.311], [9.789, 1.638, 8.617], [0.836, 6.633, 6.57], [4.481, 2.517, 11.215], [7.237, 9.408, 7.065], [3.978, 1.849, 12.606], [10.266, 1.875, 10.136], [1.207, 2.473, 12.086], [3.229, 7.18, 5.497], [1.272, 0.677, 5.236], [6.988, 6.773, 14.34], [4.499, 5.207, 14.368], [3.677, 9.158, 10.253], [0.592, 2.463, 17.89], [8.943, 6.886, 19.834], [8.142, 1.345, 21.991], [9.241, 4.838, 25.675], [1.184, 4.844, 25.714], [6.752, 3.096, 23.906], [1.882, -0.47, 21.025], [0.036, -0.412, 25.295], [4.035, 8.433, 15.053], [9.278, 3.087, 23.718], [1.185, 8.337, 25.714], [8.401, 8.876, 11.885], [3.985, 4.85, 25.656], [9.118, 2.463, 17.719], [2.616, 8.342, 24.18], [8.593, -0.48, 21.296], [4.933, 4.643, 18.421], [7.559, 1.922, 19.004], [3.987, 1.349, 25.658], [6.919, 4.925, 19.104], [9.278, 6.59, 23.718], [4.027, 6.594, 23.698], [8.141, 1.336, 16.379], [4.997, 3.666, 20.274], [7.869, 4.845, 24.202], [4.829, 6.178, 19.959], [7.868, 1.345, 24.202], [0.036, 6.59, 25.297], [6.754, 6.597, 23.907], [5.277, -0.402, 25.29], [3.985, 8.347, 25.654], [9.494, 6.33, 21.68], [0.037, 3.089, 25.297], [1.498, -0.41, 23.896], [4.026, 3.093, 23.701], [8.489, 3.343, 12.125], [-0.002, 9.4, 21.033], [0.503, 5.319, 21.024], [5.278, 3.096, 25.289], [6.042, 0.714, 13.868], [1.556, -0.457, 18.999], [6.425, 4.847, 25.719], [8.547, 9.686, 19.286], [1.5, 3.093, 23.899], [9.241, 8.346, 25.674], [3.282, 8.844, 18.425], [5.169, 8.079, 21.692], [1.187, 1.339, 25.714], [9.357, 3.756, 19.417], [5.278, 6.597, 25.286], [3.066, 4.879, 22.026], [1.797, 8.102, 17.244], [3.578, 6.786, 21.397], [8.661, 5.5, 18.265], [2.088, 2.776, 20.282], [2.617, 1.342, 24.182], [6.428, 1.349, 25.724], [6.75, -0.401, 23.908], [3.629, 2.963, 21.521], [6.425, 8.348, 25.72], [2.616, 4.844, 24.182], [4.916, -0.296, 21.783], [1.497, 6.592, 23.895], [7.868, 8.348, 24.2], [8.121, 8.177, 22.006], [4.747, 2.598, 17.91], [2.736, 1.064, 22.075], [4.025, -0.405, 23.701], [9.245, 1.339, 25.67], [9.276, -0.414, 23.715], [2.106, 6.136, 17.145], [0.929, 4.101, 19.45], [0.305, 5.819, 18.154], [2.144, 3.171, 15.194], [2.526, 7.544, 19.797], [4.072, 5.943, 12.254], [-0.184, 8.628, 18.443], [1.395, 8.267, 11.834], [6.004, 0.438, 18.194], [3.824, -0.44, 20.146], [8.045, 5.029, 21.972], [8.694, 5.394, 14.601], [8.83, 4.153, 16.748], [0.172, 4.316, 11.527], [9.61, 9.712, 16.695], [7.696, 7.014, 17.451], [8.514, 10.024, 14.338], [5.349, 1.663, 21.707], [5.376, 8.629, 18.372], [7.703, 6.991, 11.034], [2.595, 8.509, 22.122], [7.182, 3.119, 20.898], [4.752, 2.629, 15.137], [2.773, 2.049, 16.96], [6.868, 9.639, 16.436], [3.864, 0.106, 17.474], [6.15, 2.54, 11.482], [2.018, 4.961, 12.898], [5.818, 7.454, 16.024], [6.6, 7.604, 19.998], [7.673, 0.476, 12.354], [3.424, 9.528, 12.735], [10.27, 8.562, 13.432], [5.992, 10.336, 11.079], [9.804, 7.12, 15.057], [2.681, 4.411, 18.199], [4.111, 6.458, 17.395], [4.054, 4.035, 11.15]]}, "run_times": ["melt and quench of 2 cells with the learned potential PET-MAD, 64 runs (180 atoms): 2,198 to 5,347 s each on 4 vCPUs (AMD EPYC, Intel Xeon).", "r²SCAN relaxation, 127 runs (180 atoms): 214 to 1,680 s each on 16 vCPUs (AMD EPYC, Intel Xeon).", "HSE06 single point, 4 runs (180 atoms): 546 to 1,137 s each on 16 vCPUs (AMD EPYC, Intel Xeon)."]}